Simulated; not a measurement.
{"formula": "MoSe2", "space_group": "P6_3/mmc", "property": "point defect", "of": {"defect": "interstitial Se"}, "method": {"name": "HSE06 supercell at one k-point, with the atoms relaxed from where r²SCAN+rVV10 left them after a search in PBEsol, and corrected for its size, with r²SCAN+rVV10's changes of energy in a larger supercell of 114 atoms", "program": "VASP 6.6.1, with our DFT code for the band gap and the permittivities, and pydefect 0.10.1 for the correction", "known_error": "This sort of defect wasn't checked systematically, but donors' levels deeper than 0.1 eV were 0.3 eV from measured ones on average, and anion vacancies' 0.5 eV; those tests had no larger supercell and no relaxation in the hybrid."}, "notes": ["Charges from 0 to −2 were calculated, in a supercell of 54 atoms whose images lie 9.9 Å apart. There, at one mean-value k-point, away from Γ, VASP relaxed twelve defect structures with PBEsol, and then, with r²SCAN+rVV10, the best at each charge that the defect held. A relaxation stops, often at its first step in the second functional, once it is predicted to gain under 4 meV more in the first or 8 meV in the second, and that gain is counted. One that runs out of steps may have up to 50 meV left. The size correction (after Kumagai and Oba) uses a static permittivity of 6.8 to 16.4 by axis.", "Each charge's spin was chosen in PBEsol, at a k-point that splits degenerate levels, so a higher one may be the true one. Only the nearest neighbours are listed, so longer bonds may be left out."], "caution": "The crystal's structure or ground state is in some doubt; see the notes after the results.", "values": {"host_band_gap_eV": 1.41, "stable_charges": [0, -2], "further_charges_may_be_stable": true, "transition_levels": [{"charges": "0/-2", "above_valence_band_eV": 1.41, "below_conduction_band_eV": 0.01}]}, "structure": {"cell": {"a": 3.305, "c": 13.092}, "sites": [["Mo", "2c", "1/3", "2/3", 0.25], ["Se", "4f", "1/3", "2/3", 0.6234]], "relaxed_in": "r²SCAN+rVV10", "starting_structure": "a calculated one from the Materials Project"}, "ground_state": {"method": "r²SCAN+rVV10", "program": "our DFT code", "energy_above_hull_meV_per_atom": 0, "magnetic_order": "none"}, "notes_on_the_results": {"notes": ["VASP then relaxed the perfect cell and three of the defect's structures in HSE06, on the same lattice but without dispersion forces. The perfect cell's atoms moved by up to 0.02 Å, which gained 0.18 eV, and the defect's structures were given the same moves beforehand. The valence-band top is the perfect cell's highest level, moved by r²SCAN's step from its k-point to the true top. The gap of 1.41 eV is HSE06's by our DFT code on r²SCAN's structure, plus the 0.02 eV by which relaxing widened it at the cell's k-point.", "With r²SCAN+rVV10, VASP also relaxed the states that are stable or nearly so in a larger supercell, of 114 atoms whose images lie 14.4 Å apart, and corrected them likewise. That changed their energies by −0.07 eV at 0, +0.16 eV at −1 and +0.29 eV at −2. HSE06 wasn't run in that cell, and its energies at those charges are given the same changes. A still larger cell might move a level by up to as much again, either way.", "As the Fermi level rises through the gap, the defect's charge goes from 0 to −2. (0/−2) lies 1.41 eV above the valence-band top and 0.01 eV below the conduction-band bottom. It takes more than one electron at once (negative U), and there the charge −1 lies 0.19 eV higher. No positive state was found to be stable in the gap.", "Counting from the valence-band top, the study from r²SCAN+rVV10's energies, in HSE06's gap of 1.39 eV on r²SCAN's structure, has (0/−2) at 1.30 eV.", "At a charge of −2, it has 6 Se at 2.69 Å. At a charge of 0, it has 2 Se at 2.32 Å.", "The defect's own relaxation in HSE06 gained 0.02 eV at 0, 0.01 eV at −1 and 0.01 eV at −2.", "The following capture's numbers are only for information, and aren't settled, since one of its two states isn't counted as stable. At a charge of −2 the defect can capture a hole from the valence-band top, which frees 1.22 eV. The atoms then move, by 6.6 amu^½ Å in mass-weighted distance, and give 0.13 eV to phonons, so the emission peaks at 1.08 eV. By the forces that set off that motion, the phonons' mean energy is 15 meV, and so the Huang–Rhys factor is 8.7. That makes the band 0.11 eV wide at half its height in the cold, and 0.20 eV at 300 K. The two states' parabolas cross 2.2 eV up, which is the classical barrier to capture without light. Any error in HSE06's gap passes into these energies. This capture is at the level (−1/−2), 1.22 eV above the valence-band top and 0.19 eV below the conduction-band bottom. That isn't among the levels above, since the state at a charge of −1 misses being stable by 0.19 eV where it comes nearest. In that state, with one unpaired electron and 73% of the atoms' spin on two Mo and one Se, it has 6 Se at 2.56 to 2.77 Å.", "At a charge of 0 at least one starting structure didn't settle, or rearranged the whole cell, and is left out. No run was made at a positive charge, since the search stops where PBEsol shows no level of the defect's own for more holes, so such a state isn't ruled out. That near the conduction-band bottom, and at so high a charge, (0/−2) may not lie in the gap at all, given the error of the correction for the cell's size.", "The remaining notes are on the crystal's structure and ground state.", "At its size, the gap in r²SCAN+rVV10 is typically 20 to 40% too narrow, by our tests, and can be under half the real one."]}, "run_times": {"this_property": ["Our DFT code, r²SCAN single point, 2 runs (6 atoms): 9 s (98 k-points) and 13 s (363 k-points) on 4 vCPUs (Intel Xeon).", "Our DFT code, r²SCAN single point with band energies, 3 runs (6 atoms): from 6 s (243 k-points, bands at 4 k-points) to 12 s (98 k-points, bands at 18 k-points) on 4 vCPUs, summing to 26 s.", "Our DFT code, HSE06 single point with band energies (6 atoms, 128 k-points, bands at 3 k-points): 28 s on 16 vCPUs (AMD EPYC).", "Our DFT code, r²SCAN DFPT Γ-point phonons, permittivity and Born charges with their ground state (6 atoms, 300 k-points, 300-point k-mesh for the density and further k-points of its own for the field's response): 25 s on 16 vCPUs (AMD EPYC).", "pydefect, finite-size charge corrections, 13 runs: 2 to 5 s each on 4 vCPUs, summing to 34 s.", "Its runs, timed or not, include those on the perfect crystal, and the semilocal search for the defect's structures."]}}